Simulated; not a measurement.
{"formula": "Zr4Ni2Al5", "space_group": "P2/m", "property": "relaxed structure and formation energy", "method": {"name": "r²SCAN", "program": "dft", "known_error": "On alloys and other crystals with few anions or none in our tests, it missed measured formation enthalpies by 0.05 eV per atom and volumes by 1.5% on average. Its competing phases and elements may have used any of our builds. Put on one zero, their energies agreed within 0.13 meV per atom in nine of ten, but about one magnetic run in fifty ended in another state."}, "notes": ["The hull is built from a list of measured and predicted phases of these elements, in the same method. Most of those were relaxed by a learned potential and then loosely by DFT, which in a few left the potential's cell as it was.", "In our tests the cohesive energies of 22 transition metals missed by 0.4 eV per atom on average, and a compound carries its elements' errors in proportion.", "The states at the Fermi level are averaged over about 0.1 eV.", "A label such as Zr1 counts that element's sites, in the structure's order.", "The formation energy is relative to ω-Zr (lower in r²SCAN than its usual form), ferromagnetic fcc Ni and fcc Al.", "Our list of phases has no other structure of this formula, so none was compared."], "structure": {"cell": {"a": 6.958, "b": 3.223, "c": 8.725, "beta": 94.23}, "sites": [["Zr", "2m", 0.2655, 0, 0.5572], ["Zr", "2m", 0.3276, 0, 0.1355], ["Ni", "2n", 0.4293, 0.5, 0.3636], ["Al", "1b", 0, 0.5, 0], ["Al", "2n", 0.0502, 0.5, 0.3135], ["Al", "2n", 0.3195, 0.5, 0.8448]], "relaxed_in": "r²SCAN", "before_relaxation": {"source": "a guess, made by putting other elements into a structure that a learned potential had relaxed, and scaling its cell", "space_group": "P2/m", "cell": {"a": 7.136, "b": 3.17, "c": 8.677, "beta": 94.23}, "sites": [["Zr", "2m", 0.2913, 0, 0.5628], ["Zr", "2m", 0.3135, 0, 0.1537], ["Ni", "2n", 0.4276, 0.5, 0.371], ["Al", "1b", 0, 0.5, 0], ["Al", "2n", 0.0412, 0.5, 0.3332], ["Al", "2n", 0.3426, 0.5, 0.8571]]}}, "values": {"formation_energy_eV_per_atom": -0.487, "energy_above_hull_meV_per_atom": 147, "cohesive_energy_eV_per_atom": 5.03, "band_gap_eV": 0.0, "states_at_fermi_level_per_eV_per_atom": 0.47, "unenhanced_sommerfeld_coefficient_mJ_per_K2_per_mol_of_atoms": 1.11, "density_g_per_cm3": 5.25, "volume_Å3_per_atom": 17.74, "magnetic_order": "none", "dimensions_of_bonding": 3, "is_polar": false, "nearest_neighbours_Å": {"Ni–Ni": 2.51, "Ni–Al": 2.61, "Zr–Ni": 2.62, "Al–Al": 2.69}, "neighbours": {"Zr1": "4 Ni (2 at 2.65 and 2 at 2.71 Å), 6 Al (4 at 2.98 and 2 at 3.01 Å) and 6 Zr at 3.22 to 3.76 Å", "Zr2": "2 Ni at 2.62 Å (76° apart), 8 Al at 2.93 to 3.03 Å and 3 Zr (2 at 3.22 and 1 at 3.49 Å)", "Ni": "1 Ni at 2.51 Å, 2 Al at 2.61 and 2.64 Å and 6 Zr (2 at 2.62, 2 at 2.65 and 2 at 2.71 Å)", "Al1": "6 Al (2 at 2.69, 2 at 2.73 and 2 at 3.22 Å) and 4 Zr at 2.97 Å", "Al2": "1 Ni at 2.64 Å, 4 Al (1 at 2.73, 1 at 2.83 and 2 at 3.22 Å) and 6 Zr (2 at 2.98, 2 at 3.01 and 2 at 3.03 Å)", "Al3": "1 Ni at 2.61 Å, 4 Al (1 at 2.69, 1 at 2.83 and 2 at 3.22 Å) and 6 Zr (2 at 2.93, 2 at 2.98 and 2 at 3.00 Å)"}, "lowest_mixture_of_other_formulas": [{"formula": "ZrNiAl", "space_group": "P-62m", "share_of_atoms": 0.545, "formation_energy_eV_per_atom": -0.677, "structure_is_from": "the Materials Project"}, {"formula": "Zr6Al7", "space_group": "R-3m", "share_of_atoms": 0.236, "formation_energy_eV_per_atom": -0.558, "structure_is_by_analogy": true}, {"formula": "ZrAl2", "space_group": "P6_3/mmc", "share_of_atoms": 0.218, "formation_energy_eV_per_atom": -0.607, "structure_is_from": "the Materials Project"}], "energy_above_that_mixture_meV_per_atom": 147}, "notes_on_the_results": {"notes": ["DFT reaches this structure both by itself and after a learned potential has taken the relaxation's first steps. No distortion of lower symmetry was looked for, except any that an order of spins or orbitals brings, so the crystal may be unstable against one.", "No lower state came from starting with parallel or opposed spins."]}, "run_times": {"relaxation_and_ground_state": ["The learned potential PET-OMat, first guess at the structure, which DFT may not use (11 atoms): 9 s on 4 vCPUs (AMD EPYC).", "r²SCAN single point, 5 runs (11 atoms): from 12 s (160 k-points, light settings) to 20 s (48 k-points, spin-polarised) on 4 vCPUs (AMD EPYC), summing to 78 s.", "r²SCAN single point, 9 runs: from 7 s (11 atoms, 160 k-points, spin-polarised, light settings) to 21 s (22 atoms, 80 k-points, spin-polarised, light settings) on 16 vCPUs, summing to 2.0 min.", "r²SCAN relaxation, 2 runs (11 atoms, 5 steps): 8 s (84 k-points) and 10 s (192 k-points) on 16 vCPUs (AMD EPYC).", "r²SCAN single point with band energies (11 atoms, 240 k-points, bands at 337 k-points): 16 s on 16 vCPUs (AMD EPYC).", "Together these used 48 vCPU-minutes."]}}